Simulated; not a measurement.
{"formula": "BiAuIn4Se8", "space_group": "R3m", "property": "refractive index and optical absorption", "method": {"name": "r²SCAN with spin–orbit coupling, by independent particles, with the shift that would give HSE06's gap without the coupling, and without excitons, local fields or phonons", "program": "dft", "known_error": "In our tests it missed 15 measured gaps of compounds of Tl, Pb or Bi by 0.4 eV on average, mostly too low, and eight refractive indices were 4% too high."}, "notes": ["Each transition is smeared by 0.1 eV, which limits how well an onset is placed.", "The remaining notes are on the crystal's structure and ground state.", "The ground state's two gaps alone don't show whether spin–orbit coupling has inverted the bands.", "Without spin–orbit coupling, the gap in r²SCAN+rVV10 of a compound of Pb, Bi or Po can be far wider than the real one, as it is in PbTe and Bi₂Te₃."], "caution": "Some of these results are doubtful; see the notes after them.", "structure": {"cell": {"a": 8.104, "c": 19.888}, "sites": [["Bi", "3a", 0, 0, 0], ["Au", "3a", 0, 0, 0.3638], ["In", "3a", 0, 0, 0.6175], ["In", "9b", 0.1736, 0.8264, 0.8255], ["Se", "3a", 0, 0, 0.2366], ["Se", "3a", 0, 0, 0.7522], ["Se", "9b", 0.1636, 0.8364, 0.0836], ["Se", "9b", 0.1732, 0.8268, 0.5693]], "relaxed_in": "r²SCAN+rVV10", "starting_structure": "a calculated one from the Alexandria database"}, "values": {"refractive_index_at_long_wavelengths": 3.57, "electronic_permittivity": 12.8, "refractive_index_at_589_nm": 3.81, "refractive_index_at_589_nm_by_polarisation": {"across c": 3.84, "along c": 3.76}, "birefringence_at_long_wavelengths": 0.132, "birefringence_at_589_nm": 0.077, "abbe_number": null, "onset_of_direct_absorption_at_1_per_μm_eV": 0.5, "onset_above_band_gap_eV": 0.24, "onset_of_direct_absorption_at_10_per_μm_eV": 1.79, "direct_absorption_at_589_nm_per_μm": 21, "efficiency_of_an_ideal_solar_cell_0.5_μm_thick_by_direct_absorption_percent": 3.1}, "ground_state": {"method": "r²SCAN+rVV10", "program": "dft", "energy_above_hull_meV_per_atom": 46, "magnetic_order": "none"}, "notes_on_the_results": {"notes": ["Every transition is moved up by 0.20 eV, which without the coupling would make the least direct gap 0.57 eV, as in HSE06. The coupling narrows r²SCAN's least direct gap by 0.08 eV, to 0.29 eV, which the shift makes 0.50 eV. It narrows r²SCAN's band gap by 0.06 eV, and the same change turns the 0.31 eV in HSE06 into 0.26 eV.", "Up to 7 eV, the mean ε₂, smoothed by 0.1 eV, has peaks of 4.4 at 0.7 eV, 9.7 at 3.2 eV and 11 at 4.4 eV.", "Light of 589 nm lies above the direct gap, so the index there is the real part of a complex one, which we haven't tested and which can change fast with the wavelength. The mean index doesn't rise from 656 nm to 486, where it is 3.77 and 3.37, so it has no Abbe number.", "Sunlight (AM1.5G) offers 69.0 mA/cm² above the band gap of 0.26 eV, of which a film 500 nm thick on a mirror, with no reflection at its front, absorbs 65.7 by direct transitions. With only the radiative loss of a perfect absorber with that gap, a film's efficiency would be 3.1%.", "Without the coupling, by the same functional and shift, absorption would reach 1 per μm at 0.57 eV, which is 0.26 eV above its band gap of 0.31 eV; at 589 nm the absorption would be 14 per μm and the index 3.56; a film's efficiency would be 5.0%.", "The coupling could be strong enough here to have inverted the bands, which this crystal's symmetry wouldn't show. If it has, this isn't an ordinary insulator's spectrum.", "The onsets share the error of HSE06's gap. In our tests on 27 semiconductors to which it gave under 1 eV, HSE06 missed the measured gap by 0.2 eV on average."]}, "run_times": {"this_property": ["r²SCAN single point, 2 runs (14 atoms): 11 s (3×3×3 k-mesh) and 24 s (5×5×5 k-mesh) on 4 vCPUs (AMD EPYC).", "r²SCAN single point with band energies, 2 runs (14 atoms, 4×4×4 k-mesh): 13 s (bands at 36 k-points) and 18 s (bands at 61 k-points) on 16 vCPUs (AMD EPYC).", "r²SCAN single point with band energies, 2 runs (14 atoms, 4×4×4 k-mesh): 20 s (bands at 10 k-points) and 32 s (bands at 22 k-points) on 4 vCPUs (AMD EPYC).", "HSE06 single point with band energies, 4 runs (14 atoms, 50 k-points): from 75 s (bands at 6 k-points) to 3.2 min (bands at 19 k-points) on 16 vCPUs (AMD EPYC), summing to 7.5 min.", "r²SCAN+SOC single point with band energies (14 atoms, 50 k-points, with a search for the band edges over many further k-points): 28 s on 16 vCPUs (AMD EPYC).", "r²SCAN+SOC ground state and band symmetries (14 atoms, 4×4×4 k-mesh): 2.0 min on 16 vCPUs (AMD EPYC).", "r²SCAN+SOC single point with independent-particle optics (14 atoms, 4×4×4 k-mesh, 12×12×12 k-mesh for the optics, 350 bands): 13 min on 16 vCPUs (AMD EPYC).", "r²SCAN single point with independent-particle optics (14 atoms, 4×4×4 k-mesh, 12×12×12 k-mesh for the optics, 175 bands): 2.0 min on 16 vCPUs (AMD EPYC).", "r²SCAN single point with independent-particle optics (14 atoms, 108 k-points, 175 bands, k·p interpolation between the k-points): 97 s on 4 vCPUs (AMD EPYC).", "Together these used 7.0 vCPU-hours."]}}